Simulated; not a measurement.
{"material": "amorphous B₇₈N₂₂ at 2.123 g/cm³", "family": "covalent amorphous films", "design": {"base": "B", "second": "N", "second_percent": 22, "third": null, "third_percent": 0, "fourth": null, "fourth_percent": 0, "packing": 73}, "nominal_atomic_percent": {"B": 78.0, "N": 22.0}, "method": "One cell of this glass, which learned potentials quenched from the melt and DFT then relaxed. One cell's values scatter about the glass's. Springs hindered gas molecules from forming while it was hot, and where there is Si they also hinder any O from bonding to C or H. The density is an input. So fast a quench leaves far more dangling bonds than a real film has, and the composition may really crystallise or unmix. VASP then calculated the cells in r²SCAN+rVV10 at one k-point, without spin. A cell counts as relaxed if no force is over 0.15 eV/Å. A learned potential proposes how the ions follow a strain or a field, and directions in which it slides are pinned. That can leave one cell's modulus a fifth too high. The moduli are Voigt's averages, an upper bound. Neighbours are counted within 0.4 Å of the sum of their covalent radii but not across four-membered rings, and their means are over the atoms other than hydrogen. The mean bond length averages each kind of bond's median, and leaves out bonds to hydrogen. The formation energy is from the elements' crystals and molecules, whose runs had their own cutoff and k-meshes, with no correction. The electrons' responses are plain r²SCAN's. The spectrum is of independent electrons on a finer mesh, with the empty bands raised by HSE06's shift. The index is at 633 nm, from ε∞ in a finite field, with that spectrum's dispersion. A defect's absorption can pull a cell's index below √ε∞.", "check_against_measurements": {"summary": "Against measurements on deposited films, at their measured densities, this method's mean error, and its root-mean-square error in a change, were: Young's modulus 15% high and 31% (9 cases, and 4 with no value); index 31% high and 76% (10 cases, and 7 with no value); dielectric constant κ 4% low and 23% (13 cases, and 1 with no value). Over amorphous materials of all sorts, they were 1% high and 2% for 50 bond lengths, and 1% high and 13% for 53 coordination numbers. The index did no better than predicting no change. No formation energy or thermal conductivity was compared.", "properties": {"Young's modulus": {"bar": "missed, with an error in a change of 31%, against a bar of 22% and 143% for predicting no change", "least_change_taken_as_resolved": "37%"}, "dielectric constant κ": {"bar": "missed, with an error in a change of 23%, against a bar of 15% and 40% for predicting no change", "least_change_taken_as_resolved": "27%"}, "mean bond length": {"bar": "missed, with an error in a change of 2.7% among films, against a bar of 2% and 22% for predicting no change", "least_change_taken_as_resolved": "4%"}, "mean coordination number": {"bar": "missed, with an error in a change of 13% (15% among films), against a bar of 10% and 69% for predicting no change", "least_change_taken_as_resolved": "17%"}}, "failed": {"refractive index": "an error in a change of 76%, against a bar of 3.5% and 18% for predicting no change"}}, "atoms_in_the_cell": {"B": 78, "N": 22}, "density_g_per_cm3": 2.123, "youngs_modulus_gpa": 239.481, "mean_coordination": 4.46, "mean_bond_length_angstrom": 1.699, "formation_energy_ev_per_atom": -0.197, "pressure_gpa": -5.375, "bulk_modulus_gpa": 132.555, "shear_modulus_gpa": 99.876, "failures": [], "structure_from_the_learned_potential": {"cubic_cell_side_angstrom": 9.657, "positions_angstrom": {"B": [[9.046, 2.752, 2.324], [9.133, 9.161, 1.266], [7.837, 6.287, 5.318], [7.694, 5.528, 2.211], [8.042, 9.368, 5.657], [0.872, 1.521, 4.873], [1.899, 1.447, 1.765], [6.187, 4.383, 3.881], [1.041, 8.611, 3.631], [3.208, 6.471, 6.387], [0.617, 0.743, 7.776], [2.444, 4.136, 2.129], [7.852, 5.029, 8.164], [7.781, 4.73, 4.663], [4.082, 5.296, 4.699], [0.912, 8.887, 6.796], [0.443, 7.166, 9.306], [1.616, 9.302, 9.127], [9.139, 3.649, 7.052], [2.638, 9.033, 6.184], [3.982, 7.769, 4.488], [7.579, 0.776, 3.158], [0.896, 8.164, 2.048], [2.253, 4.213, 6.141], [7.731, 8.041, 2.848], [9.264, 4.21, 8.704], [3.933, 0.683, 4.055], [1.352, 9.602, 1.116], [0.974, 4.802, 1.516], [2.228, 0.087, 7.671], [7.569, 7.732, 6.196], [9.637, 7.634, 7.657], [0.284, 2.169, 6.593], [6.608, 0.86, 5.907], [0.111, 0.492, 9.598], [6.258, 5.189, 9.042], [2.147, 3.306, 8.698], [9.52, 0.463, 6.039], [1.04, 6.594, 1.178], [1.22, 9.414, 5.065], [2.635, 4.638, 7.813], [3.184, 3.061, 7.196], [5.613, 7.635, 0.377], [3.132, 2.653, 1.919], [2.676, 1.667, 3.245], [8.996, 4.439, 1.975], [6.846, 9.554, 4.513], [6.411, 9.151, 8.077], [8.274, 4.871, 6.279], [5.253, 1.703, 7.766], [5.201, 2.849, 0.369], [7.855, 8.24, 7.749], [9.636, 3.584, 0.584], [7.555, 7.944, 4.563], [7.211, 2.992, 4.145], [0.372, 1.924, 1.057], [1.788, 3.056, 0.696], [1.863, 1.922, 7.588], [4.783, 8.807, 2.379], [9.622, 5.915, 8.203], [1.944, 2.509, 5.946], [4.063, 6.543, 8.852], [5.251, 0.462, 0.308], [8.966, 8.52, 9.206], [5.313, 6.478, 2.8], [8.295, 6.45, 7.095], [0.936, 4.56, 7.687], [5.233, 3.084, 5.67], [9.097, 4.645, 3.797], [5.686, 1.113, 4.246], [9.166, 7.387, 1.158], [2.568, 1.009, 5.059], [1.96, 7.825, 0.331], [0.695, 4.013, 3.091], [0.881, 2.2, 3.239], [2.882, 6.147, 1.186], [4.777, 1.54, 2.578], [4.98, 4.444, 1.614]], "N": [[3.425, 7.82, 5.811], [5.138, 1.694, 9.213], [4.675, 2.843, 1.777], [3.556, 5.09, 1.817], [5.726, 8.922, 9.338], [2.864, 5.357, 5.454], [4.535, 6.52, 4.004], [5.378, 7.595, 1.861], [4.95, 0.403, 1.698], [3.366, 5.963, 7.716], [5.608, 4.19, 0.218], [3.27, 7.153, 0.267], [8.064, 9.37, 2.312], [6.361, 2.218, 5.172], [7.895, 2.187, 3.127], [5.49, 6.464, 9.144], [5.004, 4.178, 4.723], [8.014, 6.91, 1.987], [6.084, 0.644, 7.242], [4.622, 2.716, 6.913], [4.071, 8.899, 3.61], [6.121, 5.198, 2.584]]}}, "structure_relaxed_by_dft": {"cubic_cell_side_angstrom": 9.657, "positions_angstrom": {"B": [[9.002, 2.769, 2.328], [9.077, 9.172, 1.265], [7.811, 6.174, 5.37], [7.622, 5.537, 2.089], [8.055, 9.328, 5.656], [0.83, 1.505, 4.839], [1.847, 1.415, 1.768], [6.148, 4.557, 3.908], [1.083, 8.61, 3.629], [3.24, 6.475, 6.41], [0.609, 0.736, 7.701], [2.39, 4.189, 2.016], [7.844, 5.036, 8.17], [7.689, 4.626, 4.671], [4.062, 5.308, 4.673], [0.91, 8.865, 6.752], [0.469, 7.222, 9.278], [1.496, 9.121, 9.146], [9.229, 3.623, 6.952], [2.646, 8.995, 6.248], [4.004, 7.795, 4.527], [7.512, 0.783, 3.136], [0.847, 8.134, 2.053], [2.293, 4.218, 6.153], [7.7, 8.013, 2.821], [9.261, 4.212, 8.734], [3.943, 0.716, 4.092], [1.337, 9.563, 1.154], [0.905, 4.835, 1.539], [2.174, 0.013, 7.731], [7.777, 7.662, 6.11], [0.001, 7.577, 7.576], [0.288, 2.111, 6.527], [6.626, 0.826, 5.936], [0.089, 0.487, 9.6], [6.284, 5.245, 9.038], [2.177, 3.303, 8.696], [9.53, 0.442, 5.994], [0.962, 6.544, 1.141], [1.28, 9.398, 5.069], [2.694, 4.618, 7.805], [3.202, 3.079, 7.209], [5.666, 7.683, 0.427], [3.116, 2.692, 1.928], [2.791, 1.626, 3.146], [8.927, 4.44, 1.976], [6.735, 9.483, 4.58], [6.463, 9.165, 8.135], [8.165, 4.745, 6.356], [5.279, 1.709, 7.784], [5.213, 2.898, 0.35], [7.877, 8.28, 7.669], [9.564, 3.542, 0.611], [7.504, 7.972, 4.516], [7.383, 2.949, 4.301], [0.383, 1.915, 1.059], [1.773, 3.027, 0.668], [1.92, 1.844, 7.482], [4.761, 8.846, 2.403], [0.005, 5.908, 8.188], [1.932, 2.532, 5.879], [4.114, 6.594, 8.843], [5.27, 0.507, 0.343], [9.038, 8.57, 9.16], [5.308, 6.531, 2.82], [8.381, 6.379, 7.036], [0.964, 4.511, 7.753], [5.248, 3.093, 5.681], [9.08, 4.56, 3.85], [5.698, 1.091, 4.362], [9.138, 7.409, 1.144], [2.578, 1.022, 5.099], [1.971, 7.762, 0.462], [0.656, 3.987, 3.092], [0.836, 2.15, 3.212], [3.008, 6.239, 1.147], [4.581, 1.611, 2.547], [4.966, 4.488, 1.586]], "N": [[3.462, 7.824, 5.857], [5.144, 1.73, 9.224], [4.678, 2.907, 1.76], [3.534, 5.126, 1.778], [5.806, 8.971, 9.407], [2.873, 5.374, 5.448], [4.543, 6.544, 4.024], [5.379, 7.64, 1.896], [4.901, 0.451, 1.724], [3.405, 5.964, 7.739], [5.611, 4.243, 0.197], [3.34, 7.253, 0.27], [8.02, 9.383, 2.315], [6.401, 2.218, 5.212], [7.859, 2.193, 3.162], [5.527, 6.529, 9.161], [4.994, 4.163, 4.678], [7.953, 6.907, 1.891], [6.119, 0.645, 7.287], [4.635, 2.708, 6.908], [4.071, 8.923, 3.65], [6.095, 5.235, 2.566]]}}, "run_times": ["melt and quenches on learned NEPs in LAMMPS, and an anneal on PET-MAD-S 1.6, 6 runs (100 atoms): 4,290 to 4,511 s each on 4 vCPUs (AMD EPYC).", "r²SCAN+rVV10 relaxation in VASP, 4 runs (100 atoms): 388 to 701 s each on 16 vCPUs (AMD EPYC, Intel Xeon).", "r²SCAN response to a field in VASP (100 atoms): 1,199 s on 16 vCPUs (Intel Xeon).", "r²SCAN+rVV10 force constants in VASP (100 atoms): 325 s on 16 vCPUs (AMD EPYC).", "r²SCAN+rVV10 elastic constants in VASP, 4 runs (100 atoms): 921 to 1,024 s each on 16 vCPUs (AMD EPYC).", "HSE06 levels in VASP, 2 runs (100 atoms): 46 to 67 s each on 16 vCPUs (AMD EPYC, Intel Xeon).", "r²SCAN optical spectrum in VASP, 2 runs (100 atoms): 214 to 230 s each on 16 vCPUs (AMD EPYC).", "r²SCAN response to a field in VASP, with no result: 2,158 s on 16 vCPUs (AMD EPYC)."]}